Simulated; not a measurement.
{"formula": "Na2YIO6", "space_group": "P2_1/c", "property": "spin–orbit splittings at the band edges", "method": {"name": "r²SCAN with spin–orbit coupling", "program": "dft", "known_error": "In our tests on 11 semiconductors with no atom heavier than tellurium, r²SCAN's split-off energies were typically 5% under the measured ones (in Carrier and Wei, arXiv:cond-mat/0403409), while its gaps are usually too narrow, and its spin splittings have had only one test against measurement (Sakano et al., arXiv:1205.3005)."}, "notes": ["The bands, and so the gap, were made self-consistent with spin–orbit coupling, with no atom moved.", "The crystal has an inversion, which with time reversal keeps every level twofold, so no band's spins are split.", "Coordinates of k are in the reciprocal axes of the conventional cell.", "The remaining notes are on the crystal's structure and ground state.", "The gap in r²SCAN is typically 20 to 30% too narrow, by our tests."], "structure": {"cell": {"a": 5.57, "b": 5.678, "c": 9.698, "beta": 124.89}, "sites": [["Na", "4e", 0.258, 0.038, 0.7492], ["Y", "2a", 0, 0, 0], ["I", "2d", 0.5, 0, 0.5], ["O", "4e", 0.1841, 0.0289, 0.2737], ["O", "4e", 0.2718, 0.6852, 0.0436], ["O", "4e", 0.3714, 0.2286, 0.05]], "relaxed_in": "r²SCAN", "starting_structure": "a calculated one from the Alexandria database"}, "values": {"r²SCAN_gap_without_the_coupling_eV": 3.48, "r²SCAN_gap_with_the_coupling_eV": 3.49, "valence_top_at": "zone-boundary point k = (0.5, 0, 0)", "conduction_bottom_at": "Γ", "valence_spin_splitting_meV": 0, "valence_spin_splitting_coefficient_α_eV_Å": 0, "conduction_spin_splitting_meV": 0, "conduction_spin_splitting_coefficient_α_eV_Å": 0}, "ground_state": {"method": "r²SCAN", "program": "dft", "energy_above_hull_meV_per_atom": 0, "magnetic_order": "none"}, "notes_on_the_results": {"notes": ["Without the coupling, neither edge is a threefold level that lies clear of the other bands, so no split-off energy is given."]}, "run_times": {"this_property": ["r²SCAN+SOC single point with band energies (20 atoms, 36 k-points, with a search for the band edges over many further k-points): 21 s on 16 vCPUs (Intel Xeon)."]}}